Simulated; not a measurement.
{"formula": "Sr3Zn4Ge4", "space_group": "Immm", "property": "electric field gradients and quadrupole couplings", "method": {"name": "r²SCAN", "program": "dft", "known_error": "In our tests on 74 crystals, 83 quadrupole couplings of various elements lay typically 10% from the measured ones, and within 25% four times in five, though small ones can be far off."}, "notes": ["The gradients are for atoms at rest. Vzz is the tensor's principal value of largest size. A coupling is the size of eQVzz/h, for the isotope's tabulated quadrupole moment Q (Stone, IAEA, INDC(NDS)-0833, 2021). A site's number counts its element's sites in the structure's order."], "caution": "Some of these results are doubtful; see the notes after them.", "values": {"sites": {"Sr1": {"Vzz_1e21_V_per_m2": -0.38, "asymmetry": 0.63, "isotope": "87Sr", "quadrupole_coupling_size_MHz": 2.81, "highest_NQR_line_MHz": 0.453}, "Sr2": {"Vzz_1e21_V_per_m2": 1.03, "asymmetry": 0.94, "isotope": "87Sr", "quadrupole_coupling_size_MHz": 7.58, "highest_NQR_line_MHz": 1.17}, "Zn1": {"Vzz_1e21_V_per_m2": 2.3, "asymmetry": 0.89, "Vzz_axis": "along b", "isotope": "67Zn", "quadrupole_coupling_size_MHz": 6.78, "highest_NQR_line_MHz": 1.82}, "Zn2": {"Vzz_1e21_V_per_m2": 6.61, "asymmetry": 0.09, "Vzz_axis": "along b", "isotope": "67Zn", "quadrupole_coupling_size_MHz": 19.5, "highest_NQR_line_MHz": 5.84}, "Ge1": {"Vzz_1e21_V_per_m2": 6.88, "asymmetry": 0.02, "isotope": "73Ge", "quadrupole_coupling_size_MHz": 32.6, "highest_NQR_line_MHz": 5.43}, "Ge2": {"Vzz_1e21_V_per_m2": -0.77, "asymmetry": 0.01, "isotope": "73Ge", "quadrupole_coupling_size_MHz": 3.67, "highest_NQR_line_MHz": 0.611}}}, "structure": {"cell": {"a": 4.319, "b": 4.499, "c": 25.321}, "sites": [["Sr", "2a", 0, 0, 0], ["Sr", "4j", 0.5, 0, 0.1497], ["Zn", "4i", 0, 0, 0.2506], ["Zn", "4j", 0.5, 0, 0.4042], ["Ge", "4i", 0, 0, 0.4501], ["Ge", "4j", 0.5, 0, 0.306]], "relaxed_in": "r²SCAN", "starting_structure": "a calculated one from the Alexandria database"}, "ground_state": {"method": "r²SCAN", "program": "dft", "energy_above_hull_meV_per_atom": 6, "magnetic_order": "none"}, "notes_on_the_results": {"notes": ["At Sr1, Sr2, Ge1 and Ge2, a coarser mesh of k-points may change the gradient by up to a quarter, or by 0.04 × 10²¹ V/m² where it is small.", "Where the asymmetry is near 1, Vzz's sign and axis say little."]}, "run_times": {"this_property": ["r²SCAN single point with electric field gradients, 2 runs (11 atoms): 12 s (432 k-points) and 18 s (768 k-points) on 16 vCPUs (AMD EPYC)."]}}